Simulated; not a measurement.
{"series": "Steps on Al₃Sc(111)", "what_changes": "the step's direction", "about": "These values are gathered from the members' own records, and the series may have further members that aren't given here. A pair of members is compared in the methods that have both. The methods disagree on it if two put it in opposite orders, each by more than any stated margin, and it's otherwise too close to tell if one is within that margin. Signs are counted likewise. A percentage is null where the mean size is within the margin. Agreement between methods doesn't show that they're right.", "quantities": [{"quantity": "the step's energy with the widest terraces calculated, in meV/Å", "methods_and_checks": ["Single points in VASP on PBEsol's structures, each stretched to the method's own bulk lattice, at 0 K and with no reconstruction. The slabs are about 18 Å thick, with 0.3 eV of smearing. The method missed our check against eight measured ratios of step energies, with a median error of 14% in r²SCAN+rVV10."], "members": [{"member": "the A step (close-packed, with a square microfacet)", "r²SCAN+rVV10": 79.6, "PBEsol": 85.8, "RPBE": 69.2, "LDA": 93.3}, {"member": "the B step (close-packed, with a triangular microfacet)", "r²SCAN+rVV10": 104.0, "PBEsol": 106.3, "RPBE": 88.6, "LDA": 100.8}, {"member": "the open step along [11-2]", "r²SCAN+rVV10": 125.9, "PBEsol": 125.3, "RPBE": 112.1, "LDA": 128.7}], "agreement": {"margin": 3.0, "all methods": {"on_each_member's_sign": {"agree": 3, "disagree": 0}, "on_each_pair's_order": {"agree": 3, "disagree": 0}}, "PBEsol against r²SCAN+rVV10": {"on_each_member's_sign": {"agree": 3, "disagree": 0}, "on_each_pair's_order": {"agree": 3, "disagree": 0}, "mean_difference": 2.63, "mean_absolute_difference_as_percent_of_the_mean_size": 2.9, "mean_absolute_difference_in_changes_between_members_as_percent_of_their_mean_size": 14.7}, "RPBE against r²SCAN+rVV10": {"on_each_member's_sign": {"agree": 3, "disagree": 0}, "on_each_pair's_order": {"agree": 3, "disagree": 0}, "mean_difference": -13.2, "mean_absolute_difference_as_percent_of_the_mean_size": 12.8, "mean_absolute_difference_in_changes_between_members_as_percent_of_their_mean_size": 10.8}, "LDA against r²SCAN+rVV10": {"on_each_member's_sign": {"agree": 3, "disagree": 0}, "on_each_pair's_order": {"agree": 3, "disagree": 0}, "mean_difference": 4.43, "mean_absolute_difference_as_percent_of_the_mean_size": 6.4, "mean_absolute_difference_in_changes_between_members_as_percent_of_their_mean_size": 36.5}}}]}